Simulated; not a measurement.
{"formula": "Sc8Cu2Zn", "space_group": "C2/m", "property": "orbital make-up of the electronic states", "method": {"name": "r²SCAN, with Löwdin's projections of the states", "program": "our DFT code", "known_error": "In our tests on 61 crystals, our DFT code and VASP agreed within 0.05 eV on a centre and 1 point on a share nine times in ten, but another choice of orbitals often changes a share by 10 to 60% of itself, and typically moves a centre by 0.1 eV, or by 0.3 for an early metal's d and 0.7 for a metal's p."}, "notes": ["Our DFT code projects the states on free atoms' orbitals, made orthogonal by Löwdin's method, and our own script averages over energy, so counts and shares are approximate.", "A shell's centre is the mean energy of the middle 80% of its filled states, over all its element's atoms, and its marks are the means around their 10% and 90% points. Its count includes its share of the bonds, so a formally empty shell has one too.", "In our tests against measurement (in arXiv:1505.05245 and arXiv:2007.11150), r²SCAN put the d states of Zn and Cd 1.6 to 3.2 eV too high.", "Energies are from the Fermi level, and states are counted down to −12 eV, or −17 for Sc 3d and Zn 3d. A shell may have gaps between its marks, so its centre is a mean and needn't be a level. Weight in a distant band can pull a mark far out, and the centre too.", "Densities of states are of both spins, and are converged to about 5%, except beside narrow peaks and in dips. Those at the Fermi level are averaged over about 0.1 eV, so beside a steep edge they take in its tail.", "The rest of the states lies in shells that aren't named, such as most elements' outer s, or in no orbital, as between the atoms. Most metals' empty p shells aren't projected on, so their neighbours' counts and shares take in part of that weight.", "The d shell of Sc is wide enough to take in part of the neighbours' states, so its weight in the filled states and at the Fermi level can be too high."], "caution": "The crystal's structure or ground state is in some doubt; see the notes after the results.", "values": {"filled_shells": {"Sc 3d": {"electrons_per_atom": 1.9, "centre_eV": -1.12, "lower_mark_eV": -3.2, "upper_mark_eV": -0.2}, "Cu 3d": {"electrons_per_atom": 9.7, "centre_eV": -3.31, "lower_mark_eV": -3.8, "upper_mark_eV": -2.6}, "Zn 3d": {"electrons_per_atom": 9.9, "centre_eV": -7.22, "lower_mark_eV": -7.3, "upper_mark_eV": -7.1}}, "states_at_the_fermi_level_per_eV_per_atom": 0.82, "mean_states_per_eV_per_atom_in_ranges_from_the_fermi_level": {"−1.5 to 0 eV": 0.88, "−0.3 to 0 eV": 0.76, "0 to 0.3 eV": 0.99, "0 to 1.5 eV": 1.24}, "shares_at_the_fermi_level_percent": {"Sc 3d": 81, "Cu 3d": 2, "the rest": 17}, "states_at_the_fermi_level_per_eV_per_atom_of_its_element": {"Sc 3d": 0.92, "Cu 3d": 0.082, "Zn 3d": 0.025}}, "structure": {"cell": {"a": 17.587, "b": 3.276, "c": 8.216, "beta": 103.23}, "sites": [["Sc", "4i", 0.1186, 0, 0.4781], ["Sc", "4i", 0.1952, 0, 0.8528], ["Sc", "4i", 0.3704, 0, 0.8554], ["Sc", "4i", 0.4663, 0, 0.2613], ["Cu", "4i", 0.2544, 0, 0.3763], ["Zn", "2a", 0, 0, 0]], "relaxed_in": "r²SCAN", "starting_structure": "a calculated one from the Alexandria database"}, "ground_state": {"method": "r²SCAN", "program": "our DFT code", "energy_above_hull_meV_per_atom": 89, "magnetic_order": "ferromagnetic", "kind_of_order_is_decided_in_this_method": false}, "notes_on_the_results": {"notes": ["Within 1.5 eV of the Fermi level the density of states, per eV and atom and averaged over about 0.1 eV, is highest (1.52) at the upper end of that range. Within 1.5 eV of the Fermi level it is lowest (0.57) at the lower end of that range.", "The remaining notes are on the crystal's structure and ground state.", "The magnetic order is undecided, since the lowest states are too close to rank with confidence. DFT often gives a metal weak moments that the real one lacks, so this one's may not be real."]}, "run_times": {"this_property": ["Our DFT code, r²SCAN single point with density of states (11 atoms, 605 k-points, 3,600-point k-mesh for the density of states, spin-polarised): 3.8 min on 16 vCPUs (AMD EPYC)."]}}